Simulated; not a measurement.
{"formula": "VMnRh4Ga2", "space_group": "P4/mmm", "property": "electric field gradients and quadrupole couplings", "method": {"name": "r²SCAN", "program": "dft", "known_error": "In our tests on 74 crystals, none a known magnet or with a U, 83 quadrupole couplings lay typically 10% from the measured ones, but small ones can be far off, and in four salts with nearly degenerate d orbitals Fe's Mössbauer splittings were mostly 1.6 to 3 times too large."}, "notes": ["The gradients are for atoms at rest. Vzz is the tensor's principal value of largest size. A coupling is the size of eQVzz/h, for the isotope's tabulated quadrupole moment Q (Stone, IAEA, INDC(NDS)-0833, 2021). A site's number counts its element's sites in the structure's order.", "The gradients are those of the magnetic state, whose order, uneven filling of the orbitals or slight distortion can give a site a gradient or an asymmetry that the structure's symmetry forbids. Where it makes a site's atoms differ, the largest is given. An NQR line leaves out the hyperfine field of that order, which would split it.", "The remaining notes are on the crystal's structure and ground state.", "r²SCAN can give a metal moments that are too large, or that the real one lacks, and can choose the wrong order."], "caution": "Some of these results are doubtful; see the notes after them.", "values": {"sites": {"V": {"Vzz_1e21_V_per_m2": -5.52, "asymmetry": 0.0, "isotope": "51V", "quadrupole_coupling_size_MHz": 6.94, "highest_NQR_line_MHz": 1.49}, "Mn": {"Vzz_1e21_V_per_m2": -0.11, "asymmetry": 0.0, "isotope": "55Mn", "quadrupole_coupling_size_MHz": 0.9, "highest_NQR_line_MHz": 0.27}, "Rh": {"Vzz_1e21_V_per_m2": 3.7, "asymmetry": 0.11}, "Ga1": {"Vzz_1e21_V_per_m2": 0.02}, "Ga2": {"Vzz_1e21_V_per_m2": 0.19, "asymmetry": 0.0, "Vzz_axis": "along c", "isotope": "69Ga", "quadrupole_coupling_size_MHz": 0.769, "highest_NQR_line_MHz": 0.384}}}, "structure": {"cell": {"a": 4.255, "c": 6.04}, "sites": [["V", "1a", 0, 0, 0], ["Mn", "1d", 0.5, 0.5, 0.5], ["Rh", "4i", 0, 0.5, 0.2452], ["Ga", "1b", 0, 0, 0.5], ["Ga", "1c", 0.5, 0.5, 0]], "relaxed_in": "r²SCAN", "starting_structure": "a calculated one from the Open Quantum Materials Database"}, "ground_state": {"method": "r²SCAN", "program": "dft", "energy_above_hull_meV_per_atom": 0, "magnetic_order": "ferromagnetic"}, "notes_on_the_results": {"notes": ["By Löwdin's projections, Ga1's p orbital along the axis of Vzz holds 0.81 electrons, and the two across it 0.84 each on average; Ga2's p orbital along the axis of Vzz holds 0.85 electrons, and the two across it 0.83 each on average. These counts move charge from anions to cations, so they compare only between sites with like neighbours, and to about 0.03 electron. In our tests an imbalance of under 0.2 electron followed the gradient poorly.", "At V, Mn and Rh, a coarser mesh of k-points may change the gradient by up to a quarter, or by 0.04 × 10²¹ V/m² where it is small.", "At Ga1 the asymmetry comes out as 0.00, with Vzz along c, and 69Ga's coupling and highest NQR line as 0.073 and 0.037 MHz. Only Vzz is given as a value, and it shows only that the gradient is near zero, since in a metal so small a one may be mostly the k-mesh's noise."]}, "run_times": {"this_property": ["r²SCAN single point with electric field gradients, 2 runs (8 atoms, spin-polarised): 35 s (1,694 k-points) and 62 s (3,528 k-points) on 16 vCPUs (AMD EPYC).", "r²SCAN single point (8 atoms, 768 k-points, spin-polarised): 69 s on 4 vCPUs (AMD EPYC).", "Together these used 30 vCPU-minutes."]}}